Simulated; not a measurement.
{"formula": "Sc2Fe3Si", "space_group": "Amm2", "property": "magnetic ground state among collinear orders", "method": {"name": "r²SCAN", "program": "dft", "known_error": "On metals of V to Ni other than oxides and halides in our tests, it told rightly whether a magnet has a net moment or is an antiferromagnet in 82 of 96, made strong magnets' net moments 14% too large on average, and gave moments to 13 of 22 that have no magnetic order. Its competing phases and elements may have used any of our builds. Put on one zero, their energies agreed within 0.13 meV per atom in nine of ten, but about one magnetic run in fifty ended in another state."}, "notes": ["The moments are spins alone, and a site's is that within a sphere whose radius is about 0.4 of its atom's shortest bond.", "A label such as Sc1 counts that element's sites, in the structure's order.", "Moments that are too large can reverse the polarisation's sign, as they do in iron.", "r²SCAN puts the magnetic metals Cr, Fe and Co too low in energy beside many of their compounds, so one that has been made can seem unstable, most of all where that element is among its competing phases.", "In our tests r²SCAN made most magnetic metals' net moments too large, a few by over half. A weak moment can be several times too large, and even a large one may not be real."], "caution": "Some of these results are doubtful; see the notes after them.", "values": {"magnetic_order": "ferrimagnetic", "kind_of_order_is_decided_in_this_method": true, "net_moment_μB_per_formula_unit": 5.25, "magnetisation_T": 0.69, "site_moments_μB": {"Sc1": -0.57, "Sc2": -0.46, "Fe1": 2.56, "Fe2": 2.34, "Fe3": 2.4, "Fe4": 2.55, "Si": -0.03}, "spin_polarisation_at_fermi_level_percent": -21, "list_of_orders": [{"order": "parallel spins on Fe1, Fe2, Fe3 and Fe4 with Sc1 opposed", "energy_meV_per_magnetic_atom": 0}, {"order": "spins opposed in none of the Fe3–Fe4 pairs at 2.47 Å, half of the Fe2–Fe3 pairs at 2.48 Å, none of the Fe1–Fe3 pairs at 2.49 Å and none of the Fe1–Fe4 pairs at 2.49 Å", "energy_meV_per_magnetic_atom": 10.0}, {"order": "spins opposed in none of the Fe3–Fe4 pairs at 2.47 Å, all of the Fe2–Fe3 pairs at 2.48 Å, none of the Fe1–Fe3 pairs at 2.49 Å and none of the Fe1–Fe4 pairs at 2.49 Å", "energy_meV_per_magnetic_atom": 42}, {"order": "spins opposed in all of the Fe3–Fe4 pairs at 2.47 Å, none of the Fe2–Fe3 pairs at 2.48 Å, none of the Fe1–Fe3 pairs at 2.49 Å and none of the Fe1–Fe4 pairs at 2.49 Å", "energy_meV_per_magnetic_atom": 156}]}, "structure": {"cell": {"a": 8.059, "b": 5.045, "c": 8.681}, "sites": [["Sc", "4c", 0.1868, 0, 0], ["Sc", "4c", 0.3079, 0, 0.3374], ["Fe", "2a", 0, 0, 0.499], ["Fe", "2b", 0.5, 0, 0.8338], ["Fe", "4c", 0.2485, 0, 0.6695], ["Fe", "4d", 0, 0.2486, 0.2508], ["Si", "4e", 0.5, 0.2476, 0.0855]], "relaxed_in": "r²SCAN", "starting_structure": "a calculated one from the Materials Project"}, "ground_state": {"method": "r²SCAN", "program": "dft", "energy_above_hull_meV_per_atom": 85}, "notes_on_the_results": {"notes": ["By their coarse meshes of k-points, the list's energies can be several meV off.", "The polarisation is averaged over about 0.1 eV, and is negative since it favours the minority spin.", "The crystal lies 85 meV per atom above another structure of this formula, one from the Materials Project in space group P6_3/mmc.", "This is the lowest state found from 27 collinear starts. The list's distances and energies, per Fe, are from rougher runs with fewer k-points, on the structure relaxed from parallel spins. With the two compared states relaxed and with the full k-points, the best other state whose large spins aren't parallel lies 5.3 meV per Fe higher. The list leaves out further states, from +77 up."]}}